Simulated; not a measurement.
{"formula": "Mg2GaVN4", "space_group": "Pmn2_1", "property": "band gap under pressure", "method": {"name": "r²SCAN, from cells of slightly less and more volume with the shape and atoms relaxed, at 0 K", "program": "dft", "known_error": "In our tests of r²SCAN on nine mostly stiff crystals without moments, the gap's dE/d ln V was on average 1.0 eV from the measured one and its dE/dP 7 meV per GPa, though a soft crystal's error per GPa can be many times that."}, "notes": ["The remaining notes are on the crystal's structure and ground state.", "The gap in r²SCAN is typically 20 to 30% too narrow, by our tests."], "values": {"gap_slope_with_pressure_meV_per_GPa": 16.5, "gap_slope_with_log_volume_eV": -2.57, "least_direct_gap_slope_with_log_volume_eV": -2.79, "hydrostatic_bulk_modulus_GPa": 155}, "structure": {"cell": {"a": 6.43, "b": 5.715, "c": 5.151}, "sites": [["Mg", "4b", 0.2495, 0.1711, 0], ["Ga", "2a", 0, 0.3408, 0.4946], ["V", "2a", 0, 0.6642, 0.9921], ["N", "2a", 0, 0.3711, 0.1166], ["N", "2a", 0, 0.6503, 0.6464], ["N", "4b", 0.2395, 0.8167, 0.0913]], "relaxed_in": "r²SCAN", "starting_structure": "a calculated one from the Alexandria database"}, "ground_state": {"method": "r²SCAN", "program": "dft", "energy_above_hull_meV_per_atom": 31, "band_gap_eV": 2.69, "magnetic_order": "none"}, "notes_on_the_results": {"notes": ["With 2% less and more volume (steps of 0.02 in ln V), and the shape and atoms relaxed, the pressure changes by +3.23 and −2.98 GPa, which is a bulk modulus of 155 GPa. Each 1% of volume changes a by 0.29%, b by 0.30% and c by 0.41%.", "The r²SCAN gap changes by +51 meV when squeezed and by −52 meV when stretched, so dE/d ln V is −2.57 eV and dE/dP is 16.5 meV per GPa.", "The least direct gap changes by +56 meV when squeezed and by −56 meV when stretched, so its dE/d ln V is −2.79 eV and its dE/dP is 18.0 meV per GPa."]}, "run_times": {"this_property": ["r²SCAN relaxation in a fixed cell, 8 runs (16 atoms, 200 k-points): from 11 s (1 step) to 55 s (5 steps) on 16 vCPUs (Intel Xeon), summing to 3.3 min.", "r²SCAN single point with band energies, 3 runs (16 atoms, 48 k-points, bands at 46 k-points): 31 to 32 s each on 4 vCPUs (Intel Xeon), summing to 94 s.", "Together these used 59 vCPU-minutes."]}}